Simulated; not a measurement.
{"formula": "BeP", "space_group": "C2/m", "property": "band gap", "method": {"name": "HSE06, without phonons or spin–orbit coupling, but for the values that name the coupling", "program": "dft", "known_error": "In our tests on 27 semiconductors to which it gave under 1 eV, HSE06 missed the measured gap by 0.2 eV on average."}, "notes": ["HSE06's band edges were sought on its k-mesh, at points where the ground state's bands lie at or near their edges, and where its own levels pointed to a narrower gap. So a place that symmetry doesn't fix is usually taken from those bands, and is only rough.", "Coordinates of k are in the reciprocal axes of the conventional cell."], "structure": {"cell": {"a": 4.985, "b": 5.498, "c": 4.996, "beta": 119.49}, "sites": [["Be", "4g", 0, 0.2132, 0], ["P", "4i", 0.1729, 0, 0.7435]], "relaxed_in": "r²SCAN", "starting_structure": "a calculated one from the Alexandria database"}, "values": {"band_gap_eV": 0.74, "gap_type": "indirect", "valence_top_at": "near k = (0, 0.25, 0.5)", "conduction_bottom_at": "near k = (0.09, 1, 0.18)", "least_direct_gap_eV": 2.25, "least_direct_gap_at": "near k = (0.18, 0, 0.32)", "band_gap_with_spin_orbit_eV": 0.73}, "ground_state": {"method": "r²SCAN", "program": "dft", "energy_above_hull_meV_per_atom": 65, "band_gap_eV": 0.36, "magnetic_order": "none"}, "notes_on_the_results": {"notes": ["The gap with spin–orbit coupling is HSE06's, less the 0.01 eV that the coupling takes from the gap in r²SCAN on this structure."]}, "run_times": {"this_property": ["HSE06 single point with band energies (4 atoms, 288 k-points, bands at 6 k-points): 10 s on 16 vCPUs (Intel Xeon).", "r²SCAN+SOC single point with band energies (4 atoms, 256 k-points, with a search for the band edges over many further k-points): 5 s on 16 vCPUs (Intel Xeon).", "Together these used 4.0 vCPU-minutes.", "Of these, the runs added for a study of the band edges with spin–orbit coupling (methods run: r²SCAN+SOC) used 80 vCPU-seconds.", "A calculation may also rest on runs that weren't added for it."]}}